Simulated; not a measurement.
{"formula": "La3MgPt2AuIn2", "space_group": "Amm2", "property": "Mössbauer parameters", "of": {"nucleus": "197Au"}, "method": {"name": "r²SCAN", "program": "dft", "known_error": "Those of linear gold(I) were 11 to 38% too small, and those of square-planar gold(III) up to 1.9 mm/s off, most of all where the measured one is near zero."}, "notes": ["Spin–orbit coupling is left out, which can move the gradients at and beside Pt, Au and In. In our tests it moved some heavy elements' by next to nothing, and Bi's in Bi₂Se₃ by over half.", "The line was fitted to shifts from −1.47 to +2.45 mm/s, so one outside that range may be further off."], "values": {"sites": {"Au": {"isomer_shift_mm_per_s": null, "quadrupole_splitting_mm_per_s": -0.85, "Vzz_1e21_V_per_m2": -7.86, "asymmetry": 0.29, "Vzz_axis": "along c"}}}, "structure": {"cell": {"a": 4.179, "b": 13.49, "c": 7.759}, "sites": [["La", "2a", 0, 0, 0], ["La", "4d", 0, 0.211, 0.3762], ["Mg", "2b", 0.5, 0, 0.3372], ["Pt", "4e", 0.5, 0.1645, 0.0886], ["Au", "2a", 0, 0, 0.5656], ["In", "4e", 0.5, 0.1224, 0.708]], "relaxed_in": "r²SCAN", "starting_structure": "a calculated one from the Open Quantum Materials Database"}, "ground_state": {"method": "r²SCAN", "program": "dft", "energy_above_hull_meV_per_atom": 0, "magnetic_order": "none"}, "notes_on_the_results": {"notes": ["The parameters are for atoms at rest. Velocities are for the γ ray of 77.3 keV. The splitting has the sign of eQVzz, for the ground level's tabulated quadrupole moment Q of +547 mb (Stone, IAEA, INDC(NDS)-0833, 2021).", "At Au the isomer shift comes out as +5.12 mm/s.", "By Löwdin's projections in the DFT code, Au's d orbitals hold 9.61 electrons, and dxy + dx²−y² − (dxz + dyz)/2 − dz² is −0.04, with z along the axis of Vzz. These counts move charge from anions to cations, so they compare only between sites with like neighbours, and to about 0.03 electron. A positive imbalance makes Vzz more positive, but uneven p orbitals, which aren't counted, often outweigh it.", "The isomer shift is against a source in Pt, from the density at the nucleus by a straight line that is fitted to the measured shifts of 12 sites. It misses those by nearly a fifth of their range, so the shift isn't given as a value."]}, "run_times": {"this_property": ["r²SCAN single point with electric field gradients (9 atoms, 1,920 k-points): 97 s on 16 vCPUs (Intel Xeon).", "r²SCAN single point with electric field gradients on a coarser k-mesh as a check (9 atoms, 832 k-points): 1.8 min on 4 vCPUs (Intel Xeon).", "r²SCAN single point (9 atoms, 420 k-points): 55 s on 4 vCPUs (AMD EPYC).", "Together these used 37 vCPU-minutes."]}}